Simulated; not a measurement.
{"formula": "Ba2SrSnSe4", "space_group": "P2/m", "property": "orbital make-up of the electronic states", "method": {"name": "r²SCAN+rVV10, with Löwdin's projections of the states", "program": "our DFT code", "known_error": "In our tests on 61 crystals, our DFT code and VASP agreed within 0.05 eV on a centre and 1 point on a share nine times in ten, but another choice of orbitals often changes a share by 10 to 60% of itself, and typically moves a centre by 0.1 eV, or by 0.3 for an early metal's d and 0.7 for a metal's p."}, "notes": ["Our DFT code projects the states on free atoms' orbitals, made orthogonal by Löwdin's method, and our own script averages over energy, so counts and shares are approximate.", "A shell's centre is the mean energy of the middle 80% of its filled states, over all its element's atoms, and its marks are the means around their 10% and 90% points. Its count includes its share of the bonds, so a formally empty shell has one too.", "Energies are from the valence-band top, and states are counted down to −17 eV. A shell may have gaps between its marks, so its centre is a mean and needn't be a level. Weight in a distant band can pull a mark far out, and the centre too.", "The shares of the highest filled and the lowest empty state are means over any states that are degenerate with them. Those within 0.3 eV can differ, since a flatter band nearby can outweigh that state.", "The rest of the states lies in shells that aren't named, such as most elements' outer s, or in no orbital, as between the atoms. Most metals' empty p shells aren't projected on, so their neighbours' counts and shares take in part of that weight.", "The empty d shells of Ba and Sr are projected on for the shares, and not for the counts.", "The d shells of Ba and Sr are wide enough to take in part of the neighbours' states, so their weight in the filled states can be too high.", "These states are calculated without spin–orbit coupling, which would split Ba 5p, Se 4p and Sn 5p.", "The remaining notes are on the crystal's structure and ground state.", "The gap in r²SCAN+rVV10 is typically 20 to 30% too narrow, by our tests."], "values": {"filled_shells": {"Ba 5p": {"electrons_per_atom": 6.0, "centre_eV": -12.6, "lower_mark_eV": -13.2, "upper_mark_eV": -11.4}, "Sn 5s": {"electrons_per_atom": 1.9, "centre_eV": -5.22, "lower_mark_eV": -7.1, "upper_mark_eV": -0.2}, "Sn 5p": {"electrons_per_atom": 1.7, "centre_eV": null, "lower_mark_eV": null, "upper_mark_eV": -1.9}, "Se 4p": {"electrons_per_atom": 5.2, "centre_eV": -1.71, "lower_mark_eV": -3.1, "upper_mark_eV": -0.8}}, "shares_within_0.3_eV_of_the_valence_band_top_percent": {"Se 4p": 59, "Sn 5s": 24, "Ba 5d": 11, "Sr 4d": 3, "the rest": 3}, "shares_within_0.3_eV_of_the_conduction_band_bottom_percent": {"Ba 5d": 59, "Sr 4d": 19, "Sn 5p": 8, "Se 4p": 5, "the rest": 8}, "shares_of_the_highest_filled_state_percent": {"Se 4p": 64, "Sn 5s": 25, "Ba 5d": 8, "the rest": 3}, "shares_of_the_lowest_empty_state_percent": {"Ba 5d": 68, "Sr 4d": 25, "Se 4p": 3, "the rest": 4}}, "structure": {"cell": {"a": 7.795, "b": 4.507, "c": 7.82, "beta": 109.43}, "sites": [["Ba", "1a", 0, 0, 0], ["Ba", "1f", 0, 0.5, 0.5], ["Sr", "1e", 0.5, 0.5, 0], ["Sn", "1g", 0.5, 0, 0.5], ["Se", "2m", 0.266, 0, 0.7531], ["Se", "2n", 0.2672, 0.5, 0.2577]], "relaxed_in": "r²SCAN+rVV10", "starting_structure": "a calculated one from the Alexandria database"}, "ground_state": {"method": "r²SCAN+rVV10", "program": "our DFT code", "energy_above_hull_meV_per_atom": 61, "magnetic_order": "none"}, "notes_on_the_results": {"notes": ["Part of Sn 5p lies far down, among the s bands, which pull its lower mark down to −10.4 eV, and can pull its centre too, which comes out at −3.18 eV, so neither is given as a value.", "The highest energy at which Ba 5p holds most of the states is −12.35 eV, and the next band begins 0.05 eV above that."]}, "run_times": {"this_property": ["Our DFT code, r²SCAN+rVV10 single point with density of states, 2 runs (8 atoms, 96 k-points, 768-point k-mesh for the density of states): 30 to 37 s each on 16 vCPUs (AMD EPYC).", "Of these, the runs added for the analysis of the shells (methods run: r²SCAN+rVV10) used 8.0 vCPU-minutes.", "Of these, the runs added for the analysis of the band edges (methods run: r²SCAN+rVV10) used 9.9 vCPU-minutes.", "A calculation may also rest on runs that weren't added for it."]}}